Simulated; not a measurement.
{"formula": "Rb3Na3CdBr8", "space_group": "R-3m", "property": "relaxed structure and formation energy", "method": {"name": "r²SCAN+rVV10", "program": "dft"}, "notes": ["A learned potential took the relaxation's first steps, and DFT finished it. No distortion of lower symmetry was looked for, except any that an order of spins or orbitals brings, so the crystal may be unstable against one.", "The hull is built from a list of measured and predicted phases of these elements, in the same method. Most of those were relaxed by a learned potential and then loosely by DFT, which in a few left the potential's cell as it was.", "A label such as Br1 counts that element's sites, in the structure's order.", "The formation energy is relative to bcc Rb, bcc Na, hcp Cd and solid Br₂.", "Our list of phases has no other structure of this formula, so none was compared.", "The gap of a halide in r²SCAN+rVV10 is typically 25 to 35% too narrow, by our tests."], "values": {"formation_energy_eV_per_atom": -1.7, "energy_above_hull_meV_per_atom": 42, "cohesive_energy_eV_per_atom": 2.97, "band_gap_eV": 3.87, "gap_is_direct": false, "least_direct_gap_eV": 3.91, "density_g_per_cm3": 3.58, "volume_Å3_per_atom": 33.28, "magnetic_order": "none", "dimensions_of_bonding": 3, "is_polar": false, "nearest_neighbours_Å": {"Cd–Br": 2.82, "Na–Br": 2.97, "Rb–Br": 3.36}, "neighbours": {"Rb": "6 Br (2 at 3.36 and 4 at 3.37 Å) [RbBr₆ octahedron, angles 74 to 106°]", "Na": "6 Br (2 at 2.97 and 4 at 2.99 Å) [NaBr₆ octahedron, angles 81 to 99°]", "Cd": "6 Br at 2.82 Å [CdBr₆ octahedron]", "Br1": "3 Na at 2.97 Å and 3 Rb at 3.36 Å", "Br2": "1 Cd at 2.82 Å, 2 Na at 2.99 Å and 2 Rb at 3.37 Å"}, "lowest_mixture_of_other_formulas": [{"formula": "Rb4CdBr6", "space_group": "R-3c", "share_of_atoms": 0.489, "formation_energy_eV_per_atom": -1.758, "structure_is_from": "the Materials Project"}, {"formula": "NaBr", "space_group": "Fm-3m", "share_of_atoms": 0.4, "formation_energy_eV_per_atom": -1.8, "structure_is_from": "the Materials Project"}, {"formula": "RbCdBr3", "space_group": "Pnma", "share_of_atoms": 0.111, "formation_energy_eV_per_atom": -1.463, "structure_is_from": "the Materials Project"}], "energy_above_that_mixture_meV_per_atom": 42}, "structure": {"cell": {"a": 8.608, "c": 23.338}, "sites": [["Rb", "9d", 0.5, 0, 0.5], ["Na", "9e", 0.5, 0, 0], ["Cd", "3a", 0, 0, 0], ["Br", "6c", 0, 0, 0.2635], ["Br", "18h", 0.1577, 0.8423, 0.0664]], "relaxed_in": "r²SCAN+rVV10", "before_relaxation": {"source": "a calculated one from the Alexandria database", "space_group": "R-3m", "cell": {"a": 8.853, "c": 23.699}, "sites": [["Rb", "9d", 0.5, 0, 0.5], ["Na", "9e", 0.5, 0, 0], ["Cd", "3a", 0, 0, 0], ["Br", "6c", 0, 0, 0.2627], ["Br", "18h", 0.1554, 0.8446, 0.0661]]}}, "notes_on_the_results": {"notes": ["Through its 6 Br, Na shares edges with 4 Na and 2 Cd. Through its 6 Br, Cd shares edges with 6 Na. That count leaves out Rb.", "No moments survive from a start with parallel spins.", "The band gap is indirect, from the zone-boundary point k = (0, 0.5, 1) to Γ. The least direct gap lies at Γ. Here k is in the reciprocal axes of the conventional cell."], "on_the_method": {"known_error": "On compounds with a large volume per atom in our tests, it missed measured formation enthalpies by 0.06 eV per atom and volumes by 1.7% on average. Its competing phases and elements may have used any of our builds. Put on one zero, their energies agreed within 0.13 meV per atom in nine of ten, but about one magnetic run in fifty ended in another state."}}, "run_times": {"relaxation_and_ground_state": ["The learned potential PET-MAD, first guess at the structure, which DFT may not use (15 atoms): 14 s on 4 vCPUs (AMD EPYC).", "r²SCAN+rVV10 single point (15 atoms, 25 k-points, spin-polarised): 18 s on 4 vCPUs (Intel Xeon).", "r²SCAN+rVV10 single point (15 atoms, 108 k-points): 6 s on 16 vCPUs (Intel Xeon).", "r²SCAN+rVV10 relaxation (15 atoms, 25 k-points, 5 steps): 7 s on 16 vCPUs (Intel Xeon).", "r²SCAN+rVV10 single point with band energies, 2 runs (15 atoms, 25 k-points): 10 s (bands at 19 k-points) and 12 s (bands at 35 k-points) on 16 vCPUs (Intel Xeon).", "Together these used 11 vCPU-minutes."]}}